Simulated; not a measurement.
{"formula": "SrIn2P2", "space_group": "P6_3/mmc", "property": "phonon spectrum", "method": {"name": "harmonic phonons by finite displacements in r²SCAN+rVV10", "program": "The DFT code for the forces and phonopy 4.13 for the interpolation, with our own scripts for the force constants and sums", "known_error": "In our tests of r²SCAN on insulators without moments, the highest optical frequency at Γ, without any longitudinal shift, was typically 1.3% from the measured one (91 crystals) and the entropy at 298 K 1.2% (62), with nine in ten within about 6 and 4%, but one soft polar mode was 30% too low."}, "notes": ["The force constants are from frozen waves at 8 distinct wavevectors, on a superlattice that is at least 14 Å across.", "The LO–TO splitting is from Born charges and ε∞ found by perturbation theory with r²SCAN.", "The optical frequencies at Γ are without the shift of the longitudinal modes.", "The sums over the modes are given whether or not the crystal survives to each temperature, and leave out anharmonicity and thermal expansion.", "An instability between the calculated wavevectors could be missed, as could a weak one to a uniform strain.", "The Debye temperature is that of a Debye spectrum with the same mean frequency, and can lie far from the usual one, which rests on the sound waves.", "The dispersion's lines are in the reciprocal axes of the conventional cell, and run from Γ up to the wave that doubles the primitive cell. A point with * is interpolated, which is least sure for the lowest branches, and can make a real mode imaginary. At ζ = 0 the longitudinal modes have their shift for that direction."], "caution": "The crystal's structure or ground state is in some doubt; see the notes after the results.", "values": {"has_imaginary_modes": false, "highest_frequency_cm-1": 320, "optical_frequencies_at_gamma_cm-1": [36, 36, 56, 56, 63, 63, 78, 101, 102, 102, 103, 103, 154, 166, 194, 226, 261, 261, 262, 262, 265, 265, 266, 266, 278, 282, 288], "highest_longitudinal_frequency_at_gamma_cm-1": 320, "frequencies_at_zone_boundary_cm-1": {"A": [24, 24, 24, 24, 45, 45, 60, 60, 60, 60, 103, 103, 103, 103, 131, 131, 186, 186, 261, 261, 261, 261, 265, 265, 265, 265, 279, 279, 287, 287], "M": [65, 65, 74, 74, 76, 80, 80, 96, 106, 106, 108, 109, 114, 128, 156, 166, 175, 175, 239, 241, 245, 245, 272, 272, 272, 273, 301, 310, 312, 317], "L": [68, 68, 69, 69, 78, 78, 88, 88, 106, 106, 109, 109, 121, 121, 161, 161, 175, 175, 240, 240, 245, 245, 272, 272, 273, 273, 305, 305, 316, 316]}, "dispersion_cm-1": {"(ζ, 0, 0)": {"ζ = 0": [0, 0, 0, 36, 36, 56, 56, 63, 63, 78, 101, 102, 102, 103, 104, 154, 166, 194, 226, 261, 261, 262, 265, 265, 266, 266, 278, 282, 288, 320], "ζ = 1/4*": [55, 55, 64, 65, 67, 69, 76, 84, 89, 98, 104, 105, 114, 127, 127, 137, 169, 173, 230, 240, 254, 264, 270, 271, 273, 274, 290, 301, 306, 319], "ζ = 1/2": [65, 65, 74, 74, 76, 80, 80, 96, 106, 106, 108, 109, 114, 128, 156, 166, 175, 175, 239, 241, 245, 245, 272, 272, 272, 273, 301, 310, 312, 317]}, "(ζ, ζ, 0)": {"ζ = 0": [0, 0, 0, 36, 36, 56, 56, 63, 63, 78, 101, 102, 102, 103, 104, 154, 166, 194, 226, 261, 261, 262, 265, 265, 266, 266, 278, 282, 288, 320], "ζ = 1/3": [75, 75, 84, 84, 89, 95, 95, 99, 103, 103, 104, 106, 138, 138, 142, 142, 173, 173, 235, 235, 243, 243, 286, 286, 299, 299, 299, 300, 309, 309], "ζ = 1/2": [65, 65, 74, 74, 76, 80, 80, 96, 106, 106, 108, 109, 114, 128, 156, 166, 175, 175, 239, 241, 245, 245, 272, 272, 272, 273, 301, 310, 312, 317]}, "(0, 0, ζ)": {"ζ = 0": [0, 0, 0, 36, 36, 56, 56, 63, 63, 78, 101, 102, 102, 103, 103, 160, 166, 194, 261, 261, 262, 262, 265, 265, 266, 266, 278, 282, 285, 288], "ζ = 1/4*": [12, 12, 23, 33, 33, 57, 57, 62, 62, 65, 102, 102, 103, 103, 113, 147, 176, 192, 261, 261, 262, 262, 265, 265, 266, 266, 278, 281, 285, 288], "ζ = 1/2": [24, 24, 24, 24, 45, 45, 60, 60, 60, 60, 103, 103, 103, 103, 131, 131, 186, 186, 261, 261, 261, 261, 265, 265, 265, 265, 279, 279, 287, 287]}}, "density_of_states": {"bin_width_cm-1": 20, "percent_of_modes": [0, 1, 3, 16, 11, 12, 7, 4, 7, 0, 0, 5, 7, 12, 6, 11]}, "mean_frequency_cm-1": 172, "mean_frequency_by_element_cm-1": {"Sr": 118, "In": 115, "P": 257}, "debye_temperature_of_the_mean_frequency_K": 331, "widest_gap_cm-1": 31, "branch_groups": [{"branches": 18, "range_cm-1": [0, 194], "kinetic_energy_percent": {"In": 61, "Sr": 32}}, {"branches": 12, "range_cm-1": [225, 320], "kinetic_energy_percent": {"P": 89}}], "zero_point_energy_meV_per_atom": 32.0, "vibrational_free_energy_meV_per_atom": {"50 K": 31, "100 K": 27, "200 K": 7, "298 K": -24, "600 K": -160, "1000 K": -400}, "vibrational_entropy_J_per_K_mol_atoms": {"50 K": 4.3, "100 K": 12.4, "200 K": 25.4, "298 K": 34.3, "600 K": 51.1, "1000 K": 63.7}, "isochoric_heat_capacity_J_per_K_mol_atoms": {"50 K": 8.1, "100 K": 15.5, "200 K": 21.5, "298 K": 23.2, "600 K": 24.5, "1000 K": 24.8}, "isochoric_specific_heat_at_298_K_J_per_g_K": 0.307, "mean_on_site_force_constant_N_per_m": {"Sr": 80, "In": 115, "P": 128}, "rms_displacement_along_one_axis_at_298_K_Å": {"Sr": 0.094, "In": 0.095, "P": 0.088}, "rms_displacement_along_one_axis_at_0_K_Å": {"Sr": 0.043, "In": 0.04, "P": 0.05}, "rms_displacement_by_axis_at_298_K_Å": {"Sr": {"c": 0.101, "perpendicular to c": 0.09}, "In": {"c": 0.09, "perpendicular to c": 0.097}, "P": {"c": 0.095, "perpendicular to c": 0.084}}}, "structure": {"cell": {"a": 4.105, "c": 17.855}, "sites": [["Sr", "2a", 0, 0, 0], ["In", "4f", "1/3", "2/3", 0.1722], ["P", "4f", "1/3", "2/3", 0.6087]], "relaxed_in": "r²SCAN+rVV10", "starting_structure": "a measured one from the Crystallography Open Database"}, "ground_state": {"method": "r²SCAN+rVV10", "program": "dft", "energy_above_hull_meV_per_atom": 0, "magnetic_order": "none"}, "notes_on_the_results": {"notes": ["The zone's boundary is listed only where a wave doubles the cell. The softest mode there has 61% of its kinetic energy on In, 23% on Sr and 16% on P, and moves the atoms mostly perpendicular to c.", "The remaining notes are on the crystal's structure and ground state.", "Learned potentials relaxed some other structures of this formula and put them higher, and DFT didn't calculate them, so one may still be lower.", "At its size, the gap in r²SCAN+rVV10 is typically 20 to 40% too narrow, by our tests, and can be under half the real one."]}, "run_times": {"this_property": ["r²SCAN+rVV10 single point (10 atoms, 432 k-points): 19 s on 4 vCPUs (AMD EPYC).", "r²SCAN+rVV10 single point, 34 runs: from 23 s (10 atoms, 432 k-points) to 3.9 min (60 atoms, 72 k-points) on 16 vCPUs (AMD EPYC), summing to 54 min.", "r²SCAN DFPT permittivity and Born charges with their ground state (10 atoms, 243 k-points, further k-points of its own for the field's response): 42 s on 16 vCPUs (AMD EPYC).", "phonopy, phonon spectrum and thermal properties from given force constants (10 atoms): 3 s on 4 vCPUs (AMD EPYC).", "phonopy, phonon density of states from given force constants (10 atoms): 3 s on 4 vCPUs (AMD EPYC).", "phonopy, phonon dispersion from given force constants (10 atoms): 2 s on 4 vCPUs (AMD EPYC).", "Together these used 15 vCPU-hours."]}}